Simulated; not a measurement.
{"formula": "K2UZr2S6", "space_group": "C2/m", "property": "band gap", "method": {"name": "HSE06, without phonons or spin–orbit coupling", "program": "dft", "known_error": "In our tests HSE06 left no gap in two magnets that are measured to have one of about 1 eV or more."}, "notes": ["The calculation keeps the crystal's symmetry, so it could miss a gap that needs orbitals or charges to order, or atoms to pair.", "The remaining notes are on the crystal's structure and ground state.", "A partly filled 5f shell has several states in r²SCAN, and a calculation can end in one that is up to 0.1 eV per atom above the lowest, with another gap and another ranking of the magnetic orders. In our tests, r²SCAN's volumes for metals with moments on uranium ran from 4% too small to 7% too large.", "DFT can miss strong correlation in the 5f bands of uranium, so the real states at the Fermi level may be quite different.", "r²SCAN+rVV10 can give a metal moments that are too large, or that the real one lacks, and can choose the wrong order."], "caution": "The crystal's structure or ground state is in some doubt; see the notes after the results.", "structure": {"cell": {"a": 6.53, "b": 11.44, "c": 7.802, "beta": 106.01}, "sites": [["K", "4g", 0, 0.1634, 0], ["U", "2c", 0, 0, 0.5], ["Zr", "4h", 0, 0.3331, 0.5], ["S", "4i", 0.2871, 0, 0.2993], ["S", "8j", 0.2394, 0.1748, 0.7002]], "relaxed_in": "r²SCAN+rVV10", "starting_structure": "a calculated one from the Alexandria database"}, "values": {"band_gap_eV": 0.0}, "ground_state": {"method": "r²SCAN+rVV10", "program": "dft", "energy_above_hull_meV_per_atom": 28, "band_gap_eV": 0.0, "band_gap_with_spin_orbit_eV": 0.0, "magnetic_order": "antiferromagnetic", "kind_of_order_is_decided_in_this_method": false}, "notes_on_the_results": {"notes": ["The remaining notes are on the crystal's structure and ground state.", "The ground state's moments on uranium are the spins alone, without the orbital moments that spin–orbit coupling brings. The real moments on uranium, and their order, may be quite different, and in many such metals they vanish.", "The magnetic order is undecided, since the lowest states are too close to rank with confidence."]}, "run_times": {"this_property": ["HSE06 single point with band energies, 2 runs (22 atoms, 36 k-points, bands at 10 k-points, spin-polarised): 10 to 32 min each on 32 vCPUs (AMD EPYC).", "PBEsol+U single point, 3 runs (22 atoms, 9 k-points, spin-polarised): 24 to 86 s each on 4 vCPUs (Intel Xeon), summing to 2.2 min.", "PBEsol+U single point (22 atoms, 9 k-points, spin-polarised): 24 s on 16 vCPUs (Intel Xeon).", "PBEsol+U search for the lowest filling of the orbitals (22 atoms, 9 k-points, spin-polarised, light settings): 70 s on 4 vCPUs (Intel Xeon).", "HSE06 single point with band energies, with its SCF unconverged, 4 runs (22 atoms, 36 k-points, bands at 10 k-points, spin-polarised): 3.5 to 12 min each on 32 vCPUs, summing to 30 min.", "Together these used 39 vCPU-hours."]}}